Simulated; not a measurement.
{"formula": "SrSnO3", "space_group": "Pnma", "property": "band gap under pressure", "method": {"name": "r²SCAN, from cells of slightly less and more volume with the shape and atoms relaxed, at 0 K", "program": "dft", "known_error": "In our tests of r²SCAN on nine mostly stiff crystals without moments, the gap's dE/d ln V was on average 1.0 eV from the measured one and its dE/dP 7 meV per GPa, though a soft crystal's error per GPa can be many times that."}, "notes": ["The slopes leave out spin–orbit coupling, which can change them.", "The remaining notes are on the crystal's structure and ground state.", "The gap in r²SCAN is typically 20 to 30% too narrow, by our tests."], "structure": {"cell": {"a": 5.73, "b": 8.09, "c": 5.72}, "sites": [["Sr", "4c", 0.0272, 0.25, 0.4945], ["Sn", "4a", 0, 0, 0], ["O", "4c", 0.4863, 0.25, 0.5671], ["O", "8d", 0.217, 0.5353, 0.7166]], "relaxed_in": "r²SCAN", "starting_structure": "a measured one from the Crystallography Open Database"}, "values": {"gap_slope_with_pressure_meV_per_GPa": 67.2, "gap_slope_with_log_volume_eV": -10.9, "least_direct_gap_slope_with_log_volume_eV": -11.0, "hydrostatic_bulk_modulus_GPa": 162}, "ground_state": {"method": "r²SCAN", "program": "dft", "energy_above_hull_meV_per_atom": 0, "band_gap_eV": 2.63, "band_gap_with_spin_orbit_eV": 2.63, "magnetic_order": "none"}, "notes_on_the_results": {"notes": ["With 2% less and more volume (steps of 0.02 in ln V), and the shape and atoms relaxed, the pressure changes by +3.40 and −3.10 GPa, which is a bulk modulus of 162 GPa. Each 1% of volume changes a by 0.35%, b by 0.34% and c by 0.30%.", "The r²SCAN gap changes by +222 meV when squeezed and by −214 meV when stretched, so dE/d ln V is −10.91 eV and dE/dP is 67.2 meV per GPa.", "The least direct gap changes by +224 meV when squeezed and by −216 meV when stretched, so its dE/d ln V is −11.01 eV and its dE/dP is 67.8 meV per GPa."]}, "run_times": {"this_property": ["r²SCAN relaxation in a fixed cell, 6 runs (20 atoms, 150 k-points): from 8 s (1 step) to 59 s (5 steps) on 16 vCPUs, summing to 3.5 min.", "r²SCAN single point with band energies, 3 runs (20 atoms, 36 k-points, bands at 48 k-points): 6 to 13 s each on 16 vCPUs, summing to 29 s.", "Together these used 63 vCPU-minutes."]}}